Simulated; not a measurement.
{"title": "Diffusion of Pt through hexagonal VN, by V vacancies", "series": ["Guests in hexagonal VN, on the V site", "Pt in conducting nitrides, on a metal's site"], "method": "Plane-wave PAW DFT in our DFT code, in a neutral periodic cell of the ideal crystal, of fixed size, at 0 K, with no zero-point energy or spin–orbit coupling. The learned potential PET-OMat-S 1.0 proposed starting structures, and gives none of the values. r²SCAN relaxed them with quicker settings: a 2×2×2 k-mesh, a smearing of 0.2 eV, coarser grids, larger cores for a host's late metals, and plane waves that fade out around 390 eV. r²SCAN's energies are single points at those structures, on a 6×6×6 mesh (interpolated from a coarser one) with that cutoff at 570 eV and a search for lower electronic and magnetic states, and are extrapolated from a smearing of 0.1 eV to none. PBEsol, RPBE and optB86b-vdW gave single points on the coarse mesh, with spin only where r²SCAN has moments and with those structures stretched to each one's own lattice, and take r²SCAN's correction for the mesh.", "search": "The potential found 9 forms and tried 44 paths between them. r²SCAN then made 8 relaxations, screened the saddles that could matter by single points, and made 10 climbing-image elastic bands, from bent starts. No saddle's vibrations were calculated. The search allows one vacancy, within 4.8 Å of the guest, and at most one host atom on a wrong site, so it leaves out clusters of vacancies. This is diffusion through the perfect lattice, while in a real film grain boundaries are often much faster.", "definitions": "The migration barrier is the highest saddle of the lowest path found on which the guest can travel without end, over the defect's lowest form. The pair has to travel as a whole, so the vacancy must also get round the guest, or leave it and come back. A binding energy is positive where the two attract. The activation energies are the highest saddle over the lone guest on its site, with and without the cost of making the vacancy, and hold at low temperature while few guests are paired. But where a vacancy costs less than the binding energy, most guests on these sites are paired in equilibrium, so the one with equilibrium vacancies counts from the pair, and equals the migration barrier. Clusters aren't allowed for. A guest that prefers another sort of site has to pay that difference too. A removed host atom goes to a reservoir at either of two limits. Each is where the host meets that pure element (body-centred cubic V; N₂ gas) or, if that comes first, where the other element's vacancies cost nothing. Each method has its own limits, which are named as in r²SCAN. These are outer bounds, which ignore antisites, the host's other compounds and any that the guest would form. A relaxation volume is by how much the defect would swell the crystal at a fixed shape (which the bulk modulus also assumes), and directions are on the conventional cell's three axes.", "known_errors": "Against measurements, the main method's activation energies with equilibrium vacancies, taken at a pure element's chemical potential or midway between the two and not at these records' narrower limits, were 51% off on average (2.25 eV, and at worst 101% too high, for Mo in MoSi₂) for 10 cases in TiC, ZrC, NbC, NiAl, MoSi₂, TiSi₂, CoSi₂ and TiN, and 9 were too high. That misses our mark for the values. The other functionals erred alike. The cell's size and the search's limits explain a part. The rest, which wasn't tested, is probably that real samples are off stoichiometry, and diffuse by clusters of defects or along boundaries. So diffusion in a real film may be many decades faster. The barrier wasn't checked apart from the other terms. In tests, a final mesh 1.6 times as dense moved 9 barriers by 0.01 eV on average (0.4% of their size, and 0.03 eV at most), and 21 vacancies' formation energies by 0.03 eV on average (1.4% of their size, and 0.13 eV at most). Cells of twice the size moved 14 barriers by 0.09 eV on average (3.0% of their size, and 0.39 eV at most), and 12 vacancies' formation energies by 0.07 eV on average (2.3% of their size, and 0.29 eV at most). VASP in our DFT code's place moved 7 barriers by 0.01 eV on average (0.3% of their size, and 0.02 eV at most), and 4 vacancies' formation energies by 0.01 eV on average (0.3% of their size, and 0.02 eV at most). The search can miss a lower path or form. Of 53 routes that a test searched again, twice as hard and with other potentials, 4 ended with a saddle or a resting form over 0.1 eV lower, and 2 with one that much higher, by up to 23% of the barrier. Binding energies are less sure in proportion. The denser mesh moved 7 of them by 0.03 eV on average (9% of their size, and 0.06 eV at most), and the larger cells moved 10 by 0.04 eV (10%, and 0.14 eV at most).", "doubts": ["Some of these results are doubtful; see the notes after them."], "host": {"name": "hexagonal VN", "structure": "WC type", "space_group": "P-6m2 (187)", "r²SCAN lattice constants, Å": [2.728, 2.728, 2.633], "r²SCAN bulk modulus, GPa": 359, "supercell": "128 sites, at least 10.53 Å from their images", "formation energy, eV per atom": {"r²SCAN": -1.35, "PBEsol": -1.38, "RPBE": -0.97, "optB86b-vdW": -1.37}, "r²SCAN mean Bader charges, e": {"V": 1.49, "N": -1.49}, "r²SCAN chemical potentials, in eV from the pure elements'": {"V-rich": {"V": 0.0, "N": -2.71}, "N-rich": {"V": -2.71, "N": 0.0}}}, "values": {"migration barrier, eV": {"r²SCAN": 3.01, "PBEsol": 3.31, "RPBE": 2.99, "optB86b-vdW": 3.18}, "vacancy's formation energy, eV": {"against pure V": {"r²SCAN": 4.66, "PBEsol": 4.79, "RPBE": 4.03, "optB86b-vdW": 4.69}, "V-rich": {"r²SCAN": 4.66, "PBEsol": 4.79, "RPBE": 4.03, "optB86b-vdW": 4.69}, "N-rich": {"r²SCAN": 1.95, "PBEsol": 2.04, "RPBE": 2.08, "optB86b-vdW": 1.96}}, "activation energy with equilibrium vacancies, eV": {"V-rich": {"r²SCAN": 6.54, "PBEsol": 7.03, "RPBE": 5.96, "optB86b-vdW": 6.82}, "N-rich": {"r²SCAN": 3.83, "PBEsol": 4.28, "RPBE": 4.02, "optB86b-vdW": 4.08}}, "binding energy of the lowest pair, eV": {"r²SCAN": 1.13, "PBEsol": 1.07, "RPBE": 1.06, "optB86b-vdW": 1.06}, "activation energy at a fixed concentration of vacancies, eV": {"r²SCAN": 1.89, "PBEsol": 2.24, "RPBE": 1.93, "optB86b-vdW": 2.13}, "r²SCAN binding energy of a pair 4.72 Å apart, partly with the quicker settings, eV": 0.01, "the path's highest hop that moves the guest": {"in which": "the guest moves 2.05 Å", "its top over the lowest pair, eV": {"r²SCAN": 2.89, "PBEsol": 3.11, "RPBE": 2.77, "optB86b-vdW": 2.97}}, "directions": "That barrier is for travel within the (0 0 1) plane or any equivalent. A vacancy that goes further than 4.8 Å from the guest wasn't tried, and might open more directions at that barrier.", "migration barrier in all three dimensions (an upper bound), eV": {"r²SCAN": 3.16, "PBEsol": 3.31, "RPBE": 2.99, "optB86b-vdW": 3.18}, "agreement": "r²SCAN, PBEsol, RPBE and optB86b-vdW put the migration barrier from 2.99 to 3.31 eV, a spread of 11% of r²SCAN's value."}, "rates": {"about": "Each is log₁₀ of a rate in s⁻¹, as ν exp(−E/kT) with that functional's energy. ν is 6 THz, the frequency in a sine-shaped well of the limiting hop's r²SCAN height, length and mass. That leaves out the entropy and the number of equivalent hops, which can add two or more decades, and an error of 0.1 eV is 0.75 decades at 400 °C.", "one pair's passages over the highest saddle": {"100 °C": {"r²SCAN": -27.9, "PBEsol": -31.9, "RPBE": -27.7, "optB86b-vdW": -30.2}, "400 °C": {"r²SCAN": -9.8, "PBEsol": -12.0, "RPBE": -9.6, "optB86b-vdW": -11.0}, "800 °C": {"r²SCAN": -1.4, "PBEsol": -2.7, "RPBE": -1.3, "optB86b-vdW": -2.2}}}, "the lowest form, in r²SCAN": {"form": "The guest is on a site of V, 0.41 Å from its centre. Empty site: V (2.2 Å from the guest).", "guest's nearest atoms' distances, Å": {"N": [2.03, 2.03, 2.03, 2.49, 2.49, 2.49]}, "guest's Bader charge, e": 0.37, "guest's Bader volume, Å³": 15.3, "guest's moment, μB": 0.01, "relaxation volume, Å³": 3.8, "atoms around the guest (x y z from it, Å)": "N 1.57 -0.91 0.91; N -1.57 -0.91 0.91; N 0.00 1.81 0.91; N 1.47 -0.85 -1.82; N -1.48 -0.85 -1.82; N 0.00 1.71 -1.82; V 1.39 -2.36 -0.41; V 2.74 -0.02 -0.41; V -1.39 -2.36 -0.41; V 1.35 2.38 -0.41; V -2.74 -0.02 -0.41; V -1.35 2.38 -0.41; V 0.00 0.00 -2.98; N 0.00 -3.14 0.92; N 2.72 1.57 0.92; N -2.72 1.57 0.92"}, "the highest saddle, in r²SCAN": {"on a hop in which": "an atom of V moves 2.68 Å", "that atom's nearest atoms' distances, Å": {"N": [1.85, 1.85, 2.19, 2.2, 2.33, 2.33], "V": [2.23]}, "guest's nearest atoms' distances, Å": {"N": [2.01, 2.01, 2.11, 2.11, 2.51, 2.51], "V": [2.53]}, "guest's Bader charge, e": 0.54, "guest's Bader volume, Å³": 13.9, "guest's moment, μB": -0.01, "relaxation volume, Å³": 6.3, "atoms around the guest (x y z from it, Å)": "N 1.02 -0.96 -1.45; N 1.02 -0.96 1.45; N -0.36 1.56 1.36; N -0.36 1.57 -1.36; N -1.82 -0.99 1.42; N -1.82 -0.99 -1.42; V 1.00 2.32 0.00; V -0.38 -0.15 2.63; V -0.38 -0.14 -2.63; V 1.03 -2.49 0.00; V -1.71 2.26 0.00; V -1.72 -2.48 0.00; V -3.03 -0.16 0.00; N 2.31 1.51 1.41; N 2.31 1.51 -1.41; V 3.28 0.80 0.00"}, "path": {"about": "Energies here are r²SCAN's with the quicker settings, over form A, which is the lowest with the final ones. These hops can be repeated without end, and each round advances the guest by 2.36 Å along [1 -1 0] on average.", "forms": {"A": {"energy, eV": 0.0, "form": "The guest is on a site of V, 0.41 Å from its centre. Empty site: V (2.2 Å from the guest)."}, "B": {"energy, eV": 0.44, "form": "The guest is on a site of V, 0.36 Å from its centre. Empty site: V (2.4 Å from the guest)."}, "C": {"energy, eV": 1.36, "form": "The guest is on a site of V, 0.18 Å from its centre. Empty site: V (4.5 Å from the guest)."}}, "hops": [{"from": "B", "to": "C", "in which": "an atom of V moves 2.68 Å", "top, eV": 3.16}, {"from": "C", "to": "B", "in which": "an atom of V moves 2.68 Å", "top, eV": 3.16}, {"from": "B", "to": "B", "in which": "an atom of V moves 2.68 Å", "top, eV": 2.9}, {"from": "B", "to": "B", "in which": "the guest moves 2.05 Å", "top, eV": 2.93}]}, "notes_on_the_results": {"doubts": ["The final run for the highest saddle fell 0.16 eV into another electronic or magnetic state, and the atoms weren't relaxed again.", "The final run for another saddle fell 0.21 eV into another electronic or magnetic state, and the atoms weren't relaxed again."]}, "run_times": ["r²SCAN relaxation of the perfect supercell, in our DFT code (128 atoms): 50 s on 16 vCPUs (AMD EPYC).", "r²SCAN single points at the full cutoff, on the fine mesh with a search for lower electronic states, and on the coarse mesh, in our DFT code, 10 runs (127 to 128 atoms): 38 to 128 s each on one H100.", "single points in PBEsol, RPBE, optB86b-vdW, in our DFT code, 4 runs (127 to 128 atoms): 11 to 224 s each on one H100.", "relaxations of a reference crystal or molecule in each functional, in our DFT code, 8 runs (1 to 2 atoms): 5 to 28 s each on 8 vCPUs (AMD EPYC, AMD EPYC 9755).", "a search for forms and paths with the learned potential PET-OMat-S 1.0, which only proposes structures (127 atoms): 727 s on 8 vCPUs (AMD EPYC).", "a stretch of the search for the lowest path, which is many r²SCAN relaxations and elastic bands, in our DFT code (127 atoms): 202 s on one H100.", "a search for single sites' forms with the learned potential PET-OMat-S 1.0, which only proposes structures, 2 runs (127 to 128 atoms): 106 to 734 s each on 4 vCPUs (AMD EPYC).", "r²SCAN relaxations of one site, in our DFT code, 2 runs (127 to 128 atoms): 66 to 127 s each on 8 vCPUs (AMD EPYC, AMD EPYC 9755)."]}